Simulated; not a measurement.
{"formula": "CsLaCdS3", "space_group": "Cmcm", "property": "relaxed structure and formation energy", "method": {"name": "r²SCAN+rVV10", "program": "dft"}, "notes": ["The hull is built from a list of measured and predicted phases of these elements, in the same method. Most of those were relaxed by a learned potential and then loosely by DFT, which in a few left the potential's cell as it was.", "A label such as S1 counts that element's sites, in the structure's order.", "Our list of phases has no other structure of this formula, so none was compared.", "The gap in r²SCAN+rVV10 is typically 20 to 30% too narrow, by our tests."], "values": {"formation_energy_eV_per_atom": -1.723, "energy_above_hull_meV_per_atom": 6, "cohesive_energy_eV_per_atom": 4.32, "band_gap_eV": 3.07, "gap_is_direct": true, "least_direct_gap_eV": 3.07, "density_g_per_cm3": 4.36, "volume_Å3_per_atom": 30.5, "magnetic_order": "none", "dimensions_of_bonding": 3, "is_polar": false, "nearest_neighbours_Å": {"Cd–S": 2.49, "La–S": 2.9, "Cs–S": 3.52}, "neighbours": {"Cs": "8 S (2 at 3.52, 4 at 3.72 and 2 at 3.87 Å)", "La": "6 S (4 at 2.90 and 2 at 2.93 Å) and 4 Cd at 3.59 Å [LaS₆ octahedron, angles 84 to 96°]", "Cd": "4 S (2 at 2.49 and 2 at 2.61 Å) and 4 La at 3.59 Å [CdS₄ tetrahedron, angles 106 to 122°]", "S1": "2 Cd at 2.61 Å (111° apart), 2 La at 2.93 Å and 2 Cs at 3.52 Å", "S2": "1 Cd at 2.49 Å, 2 La at 2.90 Å and 3 Cs (2 at 3.72 and 1 at 3.87 Å)"}, "shortest_distances_of_other_pairs_Å": {"Cs–Cd": 3.96}, "lowest_mixture_of_other_formulas": [{"formula": "Cs2Cd3S4", "space_group": "Ibam", "share_of_atoms": 0.5, "formation_energy_eV_per_atom": -1.071, "structure_is_by_analogy": true}, {"formula": "La2S3", "space_group": "Pnma", "share_of_atoms": 0.278, "formation_energy_eV_per_atom": -2.538, "structure_is_from": "the Materials Project"}, {"formula": "CsLaS2", "space_group": "R-3m", "share_of_atoms": 0.222, "formation_energy_eV_per_atom": -2.194, "structure_is_from": "the Materials Project"}], "energy_above_that_mixture_meV_per_atom": 6}, "structure": {"cell": {"a": 4.307, "b": 15.179, "c": 11.197}, "sites": [["Cs", "4c", 0, 0.2604, 0.25], ["La", "4a", 0, 0, 0], ["Cd", "4c", 0, 0.5414, 0.25], ["S", "4c", 0, 0.944, 0.25], ["S", "8f", 0, 0.3786, 0.5558]], "relaxed_in": "r²SCAN+rVV10", "before_relaxation": {"source": "a calculated one from the Open Quantum Materials Database", "space_group": "Pnma", "cell": {"a": 11.257, "b": 4.344, "c": 15.222}, "sites": [["Cs", "4c", 0.2298, 0.25, 0.0089], ["La", "4c", 0.4883, 0.25, 0.7584], ["Cd", "4c", 0.2629, 0.25, 0.2881], ["S", "4c", 0.0737, 0.25, 0.3753], ["S", "4c", 0.2408, 0.25, 0.6917], ["S", "4c", 0.4612, 0.25, 0.3632]]}}, "notes_on_the_results": {"notes": ["DFT reaches this structure both by itself and after a learned potential has taken the relaxation's first steps. No distortion of lower symmetry was looked for, except any that an order of spins or orbitals brings, so the crystal may be unstable against one.", "The crystal's relaxation began in space group Pnma with 24 atoms in the primitive cell, and ended within 0.03 Å of the higher symmetry of space group Cmcm.", "Through its 6 S, La shares edges with 2 La and 4 Cd, and corners with 2 La (La–S–La 146°). Through its 4 S, Cd shares edges with 4 La, and corners with 2 Cd (Cd–S–Cd 111°). That count leaves out Cs.", "The formation energy is relative to bcc Cs, double hcp La, hcp Cd and orthorhombic S₈.", "No moments survive from a start with parallel spins.", "The band gap is direct, at Γ."], "on_the_method": {"known_error": "On compounds with a large volume per atom in our tests, it missed measured formation enthalpies by 0.06 eV per atom and volumes by 1.7% on average. Its competing phases and elements may have used any of our builds. Put on one zero, their energies agreed within 0.13 meV per atom in nine of ten, but about one magnetic run in fifty ended in another state."}}, "run_times": {"relaxation_and_ground_state": ["The learned potential PET-MAD, first guess at the structure, which DFT may not use (24 atoms): 22 s on 4 vCPUs (AMD EPYC).", "r²SCAN+rVV10 single point, 4 runs: from 18 s (12 atoms, 24 k-points, spin-polarised) to 61 s (24 atoms, 12 k-points, spin-polarised) on 4 vCPUs (Intel Xeon), summing to 2.7 min.", "r²SCAN+rVV10 relaxation, 4 runs (24 atoms): from 7 s (12 k-points, 4 steps) to 15 s (12 k-points, 5 steps) on 16 vCPUs, summing to 39 s.", "r²SCAN+rVV10 relaxation (12 atoms, 24 k-points, 2 steps): 20 s on 4 vCPUs (Intel Xeon).", "r²SCAN+rVV10 single point with band energies (12 atoms, 24 k-points, bands at 52 k-points): 8 s on 16 vCPUs (Intel Xeon).", "r²SCAN+rVV10 single point with band energies (12 atoms, 24 k-points, bands at 4 k-points): 15 s on 4 vCPUs (Intel Xeon).", "Together these used 27 vCPU-minutes."]}}